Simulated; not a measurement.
{"kind": "the pinning of a ferroelectric domain wall by a point defect", "material": "HfO₂", "phase": "the polar orthorhombic phase (Pca2₁), with its long axis a, its polar and spacer layers of oxygen stacked along b, and its polar axis c. Its non-polar parent is taken as the cubic fluorite", "condition": "on its own relaxed lattice", "wall": "180° wall on (010), with the tetragonal pattern kept and the polar layers in register", "domains": "B is A under the operation (−a,b,−c) about a cation's site of the cubic fluorite. The tetragonal pattern is the oxygen columns' alternating shift along a.", "route": "As the wall moves, each oxygen stays within its own tetrahedron of cations.", "defect": "H in place of O, with a charge of +1", "site": "at (0.25, 0.75, 0.25) of the non-polar parent's cell. The oxygen's site has 3 cation neighbours in A and 3 in B", "method": "Plane-wave PAW DFT at 0 K, with no applied field and no zero-point energy, in our DFT code, whose builds are named with the runs below. The main method is r²SCAN+rVV10, on whose forces the structures were relaxed. The periodic cell has 216 sites and two walls, and is 45 Å long. Its vectors are held at the clean cell's, midway through a step. The defect repeats every 7.3 Å along the wall, one to 53 Å², and every energy is for that area. A uniform background balances its charge, with no correction. Its images make a charged sheet, whose field can attract a wall that is more polarisable than a domain. One wall was put at 4 places, 5.0 Å apart. At each, the defect began on its own site, wherever the switching had carried that, and its diffusion wasn't searched. Deep in a domain the defect lies 12.6 Å or more from either wall. Each time DFT relaxed it, the learned potential PET-MAD then relaxed 11 shaken copies, and DFT tried the lowest other forms that it found, and those from the wall's other places, if any. PET-MAD also relaxed up to 12 starts each time with one nearby oxygen moved by about 1 Å. DFT tried up to three low forms from those, and any like forms from the other places, short of a hop, which lowered none of the structures. Switching carries the defect along, and a wall that leaves it behind wasn't calculated. A wall's stated distance leaves out any slide or lean of under a fifth of a step. At its lowest place, the host's moves and any empty site count from a clean cell whose wall lies only about there, which can shift them by 0.1 Å or more. A climbing elastic band joins each place to the next. It began on the clean wall's path, and on another too where PET-MAD found a lower one from other orders of the moving rows. The values in r²SCAN, PBEsol, LDA and HSE06 are single points on the main method's structures, stretched to each one's own lattice, which tend to agree better than separate relaxations would. At this wall the LDA can favour the form halfway through a step, where it usually has no point. So its barriers, which count from a band's ends, can lie far under its highest climbs, as they did by 21 to 69% in three alloys that are rich in Zr. Our DFT code's energies are on a shifted 2×2×1 k-mesh, at a cutoff of 540 eV (510 in HSE06). Its search for lower electronic states was on for each of those points, which were closed shells, without spin.", "numerical_checks": "For 55 cases in AlN, GaN and ZnO, a cell of 1.5 or 2 times the area, with longer columns, changed 54 bindings by 0.012 eV on average (7% of their mean size, and 0.15 eV at most, though some under 0.04 eV rose by half or more), and one by 0.22 eV, or 46% (GaN's N vacancy with a charge of +3, which took another form in the wider cell). But the barrier through the defect, less the clean wall's, fell in 46 of the 47 that have one, on average by about 100% of its mean size, and in nine enough to change its sign. For three defects in PbTiO₃, at 2.25 times the area, those two changes were 27% and 87%. For six at HfO₂'s Pbca wall, at twice the area, they were 7% and 104%, and for a charged vacancy the second changed sign. At another of HfO₂'s (010) walls three bindings fell by 8 to 38%, most for a charged vacancy that had held the wall partway through a step. So barriers, and such bindings, hold only for the cell that is named. Other walls of fluorites, and the niobates, hadn't been compared so. In 16 cases VASP's bindings on the same structures differed by 4% on average. Three times as many shaken copies changed none of 15 defects in AlN, HfO₂ and PbTiO₃ by over 1 meV, but shakes can miss a lower form altogether. Only fluorites can have had such starts, and the method says if they did. ", "series": ["The 180° wall on (010), with the tetragonal pattern kept and the polar layers in register, moving so that each oxygen stays within its own tetrahedron of cations, in HfO₂, on its own relaxed lattice, with a defect at (0.25, 0.75, 0.25) of the non-polar parent's cell, in a supercell of 216 sites, changing the defect", "The 180° wall on (010), with the tetragonal pattern kept and the polar layers in register, moving so that each oxygen stays within its own tetrahedron of cations, with H in place of O, with a charge of +1, at (0.25, 0.75, 0.25) of the non-polar parent's cell, in a supercell of 216 sites, changing the crystal"], "lab_check": "No measured wall energy, barrier or binding energy was found for HfO₂ or ZrO₂, so these values are unchecked. Of the first twelve 180° walls calculated in Hf₀.₅Zr₀.₅O₂, the main method's lowest is the one that is locally Pbca, which is the one that has been imaged (PMC8814215). That is a weak test, since earlier calculations agree. A preprint's line scans find more La at two of HfO₂'s walls than in the domains (arXiv:2603.15041), and our mark, set beforehand, was that La paired with a vacancy binds by over 0.05 eV at more than half of the walls. It does so at four of the six that were calculated, one of them by only 0.07 eV, and the other two give no binding, since the vacancy hops. That too is weak, as it tests only a sign, and our rule for telling a hop was settled after those runs.", "frame": "The wall lies in the xy plane, with the domain A above it and B below, and a step moves it upwards, so that B grows. From the non-polar parent, A's cations are shifted against its anions towards +x, and B's towards −x, and at a 90° wall both towards +z as well. A row is a line of atoms along x.", "meanings": "The binding energy is how far the lowest of the wall's places lies below the defect deep in the domain that it prefers. It's about zero or negative for a defect that repels the wall. It's counted from the named site, and another may be far lower even in a domain. The highest climb is the largest rise from any place to a later one as the wall passes, where steps beyond those calculated are taken to have the clean barrier.", "binding_energy_eV": {"r²SCAN+rVV10": 0.045, "r²SCAN": 0.045, "PBEsol": 0.041, "LDA": 0.037, "HSE06": 0.046}, "energy_deep_in_B_less_that_deep_in_A_eV": {"r²SCAN+rVV10": -0.007, "r²SCAN": -0.006, "PBEsol": -0.006, "LDA": -0.007, "HSE06": -0.006}, "clean_wall's_barrier_eV": {"r²SCAN+rVV10": 0.264, "r²SCAN": 0.282, "PBEsol": 0.234, "LDA": 0.191, "HSE06": 0.254}, "barrier_of_the_step_through_the_defect_upwards_and_downwards_eV": {"r²SCAN+rVV10": [0.117, 0.117], "r²SCAN": [0.145, 0.145], "PBEsol": [0.118, 0.118], "LDA": [0.079, 0.079], "HSE06": [0.136, 0.136]}, "highest_climb_to_pass_the_defect_upwards_and_downwards_eV": {"r²SCAN+rVV10": [0.308, 0.315], "r²SCAN": [0.327, 0.333], "PBEsol": [0.279, 0.282], "LDA": [0.255, 0.255], "HSE06": [0.3, 0.306]}, "agreement": "The methods agree on the sign of the defect's binding energy to the wall, and span 20% of the largest value. The methods agree on the sign of the barrier of the step through the defect, as the mean of its two directions, less the clean wall's, and span 24% of the largest value. The methods agree on the sign of the highest climb to pass the defect, in the harder direction, less the clean wall's barrier, and span 25% of the largest value.", "as_the_wall_passes": {"states": ["defect deep in A", "wall 7.6 Å below the defect", "top of band 1", "wall 2.5 Å below the defect", "top of band 2", "wall 2.5 Å above the defect", "top of band 3", "wall 7.5 Å above the defect", "defect deep in B"], "energies_eV": {"r²SCAN+rVV10": [0.0, -0.008, 0.253, -0.052, 0.065, -0.052, 0.252, -0.008, -0.007], "r²SCAN": [0.0, -0.008, 0.258, -0.051, 0.094, -0.051, 0.258, -0.008, -0.006], "PBEsol": [0.0, -0.007, 0.231, -0.048, 0.07, -0.048, 0.231, -0.008, -0.006], "LDA": [0.0, -0.007, 0.212, -0.043, 0.036, -0.043, 0.211, -0.008, -0.007], "HSE06": [0.0, -0.009, 0.231, -0.052, 0.084, -0.052, 0.231, -0.008, -0.006]}}, "in_r²SCAN+rVV10": {"clean_wall_energy_mJ_per_m2": 420, "single_domain": {"lattice_Å": {"a": 5.231, "b": 5.018, "c": 5.043}, "change_of_polarisation_as_the_wall_passes_by_Berry_phases_µC_per_cm2": 108.0}, "deep_in_A": {"H in place of O": {"distances_to_the_nearest_counter_ions_Å": [2.1, 2.21, 2.24, 3.22], "Bader_charge": -0.65}, "furthest_move_of_a_host_atom": "O, by 0.13 Å"}, "deep_in_B": {"H in place of O": {"distances_to_the_nearest_counter_ions_Å": [2.1, 2.21, 2.25, 3.23], "Bader_charge": -0.65}, "furthest_move_of_a_host_atom": "O, by 0.13 Å"}, "at_the_lowest_of_the_wall's_places": {"H in place of O": {"distances_to_the_nearest_counter_ions_Å": [2.08, 2.14, 2.3, 3.02], "Bader_charge": -0.65}, "furthest_move_of_a_host_atom": "O, by 0.20 Å"}}, "from_the_last_filled_level_to_the_first_empty_one_on_the_k-mesh_deep_in_A_deep_in_B_and_at_the_lowest_place_eV": {"about": "The charged sheet bends the bands across this cell, which can narrow these by 1 eV or more, and in a squat cell its images can widen them. So they're neither the crystal's gap nor a lone defect's level.", "r²SCAN+rVV10": [4.15, 4.14, 4.32], "HSE06": [5.19, 5.17, 5.37], "with_the_walls_and_no_defect": {"r²SCAN+rVV10": 4.94, "HSE06": 6.09}}, "structure_in_r²SCAN+rVV10": {"about": "The atoms within 3.9 Å of the defect at the lowest of the wall's places, in Å from it.", "atoms": ["H 0.000 0.000 0.000", "Hf 0.924 0.827 1.665", "Hf -1.722 0.602 -1.111", "Hf 0.877 -1.815 -1.105", "O -0.407 -0.710 -2.304", "O 0.065 2.529 0.525", "O 0.053 -2.583 0.523", "O 2.435 -1.059 0.068", "O -2.458 -1.090 -0.018", "O -0.336 -0.731 2.639", "O -0.373 1.879 -2.059", "O -2.445 1.480 0.535", "Hf -1.641 -1.972 1.601", "O 2.586 1.477 0.551", "O 2.122 -0.485 -2.408", "O -0.458 1.801 2.828", "Hf 3.365 0.579 -1.065", "O 2.135 -0.356 2.875", "Hf 0.888 0.885 -3.438", "O 2.147 2.161 -2.063", "Hf 0.855 3.475 -1.070", "O -2.930 -0.468 -2.433"]}, "run_times": ["r²SCAN+rVV10 relaxation of the unit cell in our DFT code, with starts or steps proposed by the learned potential PET-MAD, and its Berry phases (12 atoms): 73 s on 8 vCPUs (AMD EPYC).", "r²SCAN+rVV10 relaxations and elastic bands of a clean wall in our DFT code, with starts or steps proposed by the learned potential PET-MAD (108 atoms): 2,751 s on 8 vCPUs (AMD EPYC).", "r²SCAN+rVV10 single points in our DFT code, with a search for lower electronic states (108 atoms): 905 s on 8 vCPUs (AMD EPYC).", "r²SCAN+rVV10 relaxations and elastic bands of the clean wall in the defect's cell, in our DFT code, with starts or steps proposed by the learned potential PET-MAD (216 atoms): 2,625 s on 32 vCPUs (AMD EPYC).", "r²SCAN+rVV10 relaxations of the defect with the wall at one place, in our DFT code, with starts or steps proposed by the learned potential PET-MAD, 6 runs (216 atoms): 465 to 1,003 s each on 16 vCPUs (AMD EPYC, Intel Xeon).", "r²SCAN+rVV10 relaxations in our DFT code, where the defect's forms at the wall's places differed, from each other's: 6 s on 16 vCPUs (Intel Xeon).", "a search by the learned potential PET-MAD for forms of the defect with one anion moved far, and r²SCAN+rVV10 relaxations in our DFT code of any low ones, 6 runs: 127 to 302 s each on 16 vCPUs (AMD EPYC, Intel Xeon).", "r²SCAN+rVV10 elastic bands of one step of the wall, in our DFT code, with starts or steps proposed by the learned potential PET-MAD, 3 runs (216 atoms): 2,163 to 7,330 s each on 16 vCPUs (AMD EPYC, Intel Xeon).", "r²SCAN+rVV10 single points in our DFT code, with a search for lower electronic states, 2 runs (216 atoms): 1,195 to 9,042 s each on 16 vCPUs (AMD EPYC, Intel Xeon).", "r²SCAN relaxation of the unit cell in our DFT code, with starts or steps proposed by the learned potential PET-MAD, and its Berry phases (12 atoms): 61 s on 8 vCPUs (AMD EPYC).", "r²SCAN single points in our DFT code, with a search for lower electronic states, 2 runs (216 atoms): 1,281 to 3,005 s each on 16 vCPUs (AMD EPYC, Intel Xeon).", "PBEsol relaxation of the unit cell in our DFT code, with starts or steps proposed by the learned potential PET-MAD, and its Berry phases (12 atoms): 63 s on 8 vCPUs (AMD EPYC).", "PBEsol single points in our DFT code, with a search for lower electronic states, 2 runs (216 atoms): 302 to 1,336 s each on 16 vCPUs (AMD EPYC, Intel Xeon).", "LDA relaxation of the unit cell in our DFT code, with starts or steps proposed by the learned potential PET-MAD, and its Berry phases (12 atoms): 55 s on 8 vCPUs (AMD EPYC).", "LDA single points in our DFT code, with a search for lower electronic states, 2 runs (216 atoms): 310 to 2,532 s each on 16 vCPUs (AMD EPYC, Intel Xeon).", "HSE06 relaxation of the unit cell in our DFT code, with starts or steps proposed by the learned potential PET-MAD (12 atoms): 63 s on 8 vCPUs (AMD EPYC).", "HSE06 single points in our DFT code, with a search for lower electronic states (216 atoms): 168 s on one H200.", "HSE06 single points in our DFT code, with a search for lower electronic states (216 atoms): 11,134 s on 32 vCPUs (AMD EPYC)."]}